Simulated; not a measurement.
{"series": "On the (111) face of a fluorite difluoride, a metal atom takes 1 I in exchange for the surface's halide", "what_changes": "the compound", "about": "These values are gathered from the members' own records, and the series may have further members that aren't given here. A pair of members is compared in the methods that have both. The methods disagree on it if two put it in opposite orders, each by more than any stated margin, and it's otherwise too close to tell if one is within that margin. Signs are counted likewise. A percentage is null where the mean size is within the margin. Agreement between methods doesn't show that they're right.", "quantities": [{"quantity": "the energy to take up the last ligand from its acid, in eV", "methods_and_checks": ["A model of a step in thermal atomic layer etching. Materials and reagents are varied systematically, so this pair needn't be a known or workable etch. Each value is the energy of its equation's right side less the left, so a large positive one is a very unfavourable step. What isn't in square brackets is a gas. Each gas is the one written molecule, though some would condense or form dimers, as those of Al and Ga do strongly. Plane-wave PAW DFT, with no zero-point terms. Learned potentials proposed the structures, r²SCAN+rVV10 converged them, and any other method is a single point on those. RPBE has no dispersion term, so can put a state that dispersion binds, as it does a large adsorbed molecule, far too high. This sort missed our check against the temperatures at which chlorosilanes and TiCl₄ begin to etch fluoride powders, which tests only an order. Over 17 cases, the energy of an atom's whole removal from one flat face in r²SCAN+rVV10 put 28 of 38 like pairs (74%) in the measured order, where the mark was 75% and chance gives 50%. Those cases rest on seven slabs, and no other ligand or sort of surface was tested. With two or more ligands on the atom, one search alone can miss a far lower form. "], "members": [{"member": "BaF₂", "note": "[surface] + HI → [Ba with 1 I] + HF.", "r²SCAN+rVV10": -0.38, "HSE06-D3(BJ)": -0.64, "rev-vdW-DF2": -0.24, "RPBE": -0.11, "ωB97M-V": -0.42}, {"member": "CaF₂", "note": "[surface] + HI → [Ca with 1 I] + HF.", "r²SCAN+rVV10": -0.2, "HSE06-D3(BJ)": -0.46, "rev-vdW-DF2": -0.05, "RPBE": 0.12, "ωB97M-V": -0.22}, {"member": "CdF₂", "note": "[surface] + HI → [Cd with 1 I] + HF.", "r²SCAN+rVV10": -1.22, "HSE06-D3(BJ)": -1.48, "rev-vdW-DF2": -1.18, "RPBE": -0.85, "ωB97M-V": -1.19}, {"member": "PbF₂", "note": "[surface] + HI → [Pb with 1 I] + HF. With 1 I, 1 of the surface's own F has gone to a new site, and that state's energy includes this, on which the methods can differ much. With a first anionic ligand this site rebuilds locally, which in three cases gained only 0.1 to 0.2 eV in r²SCAN+rVV10. The other methods probably differ mostly over that, and not over the exchange. The vacancy rebuilds likewise. The whole face can rebuild to a lower form. Its own record lists a doubt.", "r²SCAN+rVV10": -0.75, "HSE06-D3(BJ)": -0.69, "rev-vdW-DF2": -0.17, "RPBE": 0.53, "ωB97M-V": -0.72}, {"member": "SrF₂", "note": "[surface] + HI → [Sr with 1 I] + HF.", "r²SCAN+rVV10": -0.26, "HSE06-D3(BJ)": -0.52, "rev-vdW-DF2": -0.11, "RPBE": 0.03, "ωB97M-V": -0.29}], "agreement": {"margin": 0.03, "all methods but RPBE": {"on_each_member's_sign": {"agree": 5, "disagree": 0}, "on_each_pair's_order": {"agree": 9, "disagree": 1}}, "all methods": {"on_each_member's_sign": {"agree": 2, "disagree": 2, "too_close_to_tell": 1}, "on_each_pair's_order": {"agree": 7, "disagree": 3}}, "HSE06-D3(BJ) against r²SCAN+rVV10": {"on_each_member's_sign": {"agree": 5, "disagree": 0}, "on_each_pair's_order": {"agree": 10, "disagree": 0}, "mean_difference": -0.196, "mean_absolute_difference_as_percent_of_the_mean_size": 39.1, "mean_absolute_difference_in_changes_between_members_as_percent_of_their_mean_size": 25.3}, "rev-vdW-DF2 against r²SCAN+rVV10": {"on_each_member's_sign": {"agree": 5, "disagree": 0}, "on_each_pair's_order": {"agree": 9, "disagree": 1}, "mean_difference": 0.212, "mean_absolute_difference_as_percent_of_the_mean_size": 37.7, "mean_absolute_difference_in_changes_between_members_as_percent_of_their_mean_size": 43.1}, "ωB97M-V against r²SCAN+rVV10": {"on_each_member's_sign": {"agree": 5, "disagree": 0}, "on_each_pair's_order": {"agree": 10, "disagree": 0}, "mean_difference": -0.006, "mean_absolute_difference_as_percent_of_the_mean_size": 5.3, "mean_absolute_difference_in_changes_between_members_as_percent_of_their_mean_size": 7.9}, "RPBE against r²SCAN+rVV10": {"on_each_member's_sign": {"agree": 2, "disagree": 2, "too_close_to_tell": 1}, "on_each_pair's_order": {"agree": 7, "disagree": 3}, "mean_difference": 0.506, "mean_absolute_difference_as_percent_of_the_mean_size": 90.0, "mean_absolute_difference_in_changes_between_members_as_percent_of_their_mean_size": 83.0}}}, {"quantity": "the energy for the atom to leave with its ligands, in eV", "methods_and_checks": ["A model of a step in thermal atomic layer etching. Materials and reagents are varied systematically, so this pair needn't be a known or workable etch. Each value is the energy of its equation's right side less the left, so a large positive one is a very unfavourable step. What isn't in square brackets is a gas. Each gas is the one written molecule, though some would condense or form dimers, as those of Al and Ga do strongly. Plane-wave PAW DFT, with no zero-point terms. Learned potentials proposed the structures, r²SCAN+rVV10 converged them, and any other method is a single point on those. RPBE has no dispersion term, so can put a state that dispersion binds, as it does a large adsorbed molecule, far too high. This sort missed our check against the temperatures at which chlorosilanes and TiCl₄ begin to etch fluoride powders, which tests only an order. Over 17 cases, the energy of an atom's whole removal from one flat face in r²SCAN+rVV10 put 28 of 38 like pairs (74%) in the measured order, where the mark was 75% and chance gives 50%. Those cases rest on seven slabs, and no other ligand or sort of surface was tested. With two or more ligands on the atom, one search alone can miss a far lower form. "], "members": [{"member": "BaF₂", "note": "[Ba with 1 I] → [vacancy] + BaFI.", "r²SCAN+rVV10": 5.92, "HSE06-D3(BJ)": 5.97, "rev-vdW-DF2": 5.44, "RPBE": 4.06, "ωB97M-V": 6.12}, {"member": "CaF₂", "note": "[Ca with 1 I] → [vacancy] + CaFI.", "r²SCAN+rVV10": 6.38, "HSE06-D3(BJ)": 6.43, "rev-vdW-DF2": 5.75, "RPBE": 4.33, "ωB97M-V": 6.44}, {"member": "CdF₂", "note": "[Cd with 1 I] → [vacancy] + CdFI.", "r²SCAN+rVV10": 4.72, "HSE06-D3(BJ)": 4.29, "rev-vdW-DF2": 3.76, "RPBE": 2.07, "ωB97M-V": 4.59}, {"member": "PbF₂", "note": "[Pb with 1 I] → [vacancy] + PbFI. With 1 I, 1 of the surface's own F has gone to a new site, and that state's energy includes this, on which the methods can differ much. With a first anionic ligand this site rebuilds locally, which in three cases gained only 0.1 to 0.2 eV in r²SCAN+rVV10. The other methods probably differ mostly over that, and not over the exchange. The vacancy rebuilds likewise. The whole face can rebuild to a lower form. Its own record lists a doubt.", "r²SCAN+rVV10": 2.94, "HSE06-D3(BJ)": 3.12, "rev-vdW-DF2": 2.88, "RPBE": 1.8, "ωB97M-V": 2.99}, {"member": "SrF₂", "note": "[Sr with 1 I] → [vacancy] + SrFI.", "r²SCAN+rVV10": 6.58, "HSE06-D3(BJ)": 6.6, "rev-vdW-DF2": 6.01, "RPBE": 4.64, "ωB97M-V": 6.65}], "agreement": {"margin": 0.03, "all methods but RPBE": {"on_each_member's_sign": {"agree": 5, "disagree": 0}, "on_each_pair's_order": {"agree": 10, "disagree": 0}}, "all methods": {"on_each_member's_sign": {"agree": 5, "disagree": 0}, "on_each_pair's_order": {"agree": 10, "disagree": 0}}, "HSE06-D3(BJ) against r²SCAN+rVV10": {"on_each_member's_sign": {"agree": 5, "disagree": 0}, "on_each_pair's_order": {"agree": 10, "disagree": 0}, "mean_difference": -0.026, "mean_absolute_difference_as_percent_of_the_mean_size": 2.8, "mean_absolute_difference_in_changes_between_members_as_percent_of_their_mean_size": 14.0}, "rev-vdW-DF2 against r²SCAN+rVV10": {"on_each_member's_sign": {"agree": 5, "disagree": 0}, "on_each_pair's_order": {"agree": 10, "disagree": 0}, "mean_difference": -0.54, "mean_absolute_difference_as_percent_of_the_mean_size": 10.2, "mean_absolute_difference_in_changes_between_members_as_percent_of_their_mean_size": 21.8}, "ωB97M-V against r²SCAN+rVV10": {"on_each_member's_sign": {"agree": 5, "disagree": 0}, "on_each_pair's_order": {"agree": 10, "disagree": 0}, "mean_difference": 0.05, "mean_absolute_difference_as_percent_of_the_mean_size": 1.9, "mean_absolute_difference_in_changes_between_members_as_percent_of_their_mean_size": 7.6}, "RPBE against r²SCAN+rVV10": {"on_each_member's_sign": {"agree": 5, "disagree": 0}, "on_each_pair's_order": {"agree": 10, "disagree": 0}, "mean_difference": -1.93, "mean_absolute_difference_as_percent_of_the_mean_size": 36.3, "mean_absolute_difference_in_changes_between_members_as_percent_of_their_mean_size": 35.9}}}, {"quantity": "the energy of the whole removal from this site, in eV", "methods_and_checks": ["A model of a step in thermal atomic layer etching. Materials and reagents are varied systematically, so this pair needn't be a known or workable etch. Each value is the energy of its equation's right side less the left, so a large positive one is a very unfavourable step. What isn't in square brackets is a gas. Each gas is the one written molecule, though some would condense or form dimers, as those of Al and Ga do strongly. Plane-wave PAW DFT, with no zero-point terms. Learned potentials proposed the structures, r²SCAN+rVV10 converged them, and any other method is a single point on those. RPBE has no dispersion term, so can put a state that dispersion binds, as it does a large adsorbed molecule, far too high. This sort missed our check against the temperatures at which chlorosilanes and TiCl₄ begin to etch fluoride powders, which tests only an order. Over 17 cases, the energy of an atom's whole removal from one flat face in r²SCAN+rVV10 put 28 of 38 like pairs (74%) in the measured order, where the mark was 75% and chance gives 50%. Those cases rest on seven slabs, and no other ligand or sort of surface was tested. With two or more ligands on the atom, one search alone can miss a far lower form. "], "members": [{"member": "BaF₂", "note": "[surface] + HI → [vacancy] + BaFI + HF.", "r²SCAN+rVV10": 5.54, "HSE06-D3(BJ)": 5.33, "rev-vdW-DF2": 5.2, "RPBE": 3.95, "ωB97M-V": 5.7}, {"member": "CaF₂", "note": "[surface] + HI → [vacancy] + CaFI + HF.", "r²SCAN+rVV10": 6.17, "HSE06-D3(BJ)": 5.97, "rev-vdW-DF2": 5.7, "RPBE": 4.45, "ωB97M-V": 6.22}, {"member": "CdF₂", "note": "[surface] + HI → [vacancy] + CdFI + HF.", "r²SCAN+rVV10": 3.5, "HSE06-D3(BJ)": 2.81, "rev-vdW-DF2": 2.58, "RPBE": 1.22, "ωB97M-V": 3.4}, {"member": "PbF₂", "note": "[surface] + HI → [vacancy] + PbFI + HF. With a first anionic ligand this site rebuilds locally, which in three cases gained only 0.1 to 0.2 eV in r²SCAN+rVV10. The other methods probably differ mostly over that, and not over the exchange. The vacancy rebuilds likewise. The whole face can rebuild to a lower form. Its own record lists a doubt.", "r²SCAN+rVV10": 2.19, "HSE06-D3(BJ)": 2.43, "rev-vdW-DF2": 2.71, "RPBE": 2.32, "ωB97M-V": 2.27}, {"member": "SrF₂", "note": "[surface] + HI → [vacancy] + SrFI + HF.", "r²SCAN+rVV10": 6.32, "HSE06-D3(BJ)": 6.08, "rev-vdW-DF2": 5.9, "RPBE": 4.67, "ωB97M-V": 6.36}], "agreement": {"margin": 0.03, "all methods but RPBE": {"on_each_member's_sign": {"agree": 5, "disagree": 0}, "on_each_pair's_order": {"agree": 9, "disagree": 1}}, "all methods": {"on_each_member's_sign": {"agree": 5, "disagree": 0}, "on_each_pair's_order": {"agree": 9, "disagree": 1}}, "HSE06-D3(BJ) against r²SCAN+rVV10": {"on_each_member's_sign": {"agree": 5, "disagree": 0}, "on_each_pair's_order": {"agree": 10, "disagree": 0}, "mean_difference": -0.22, "mean_absolute_difference_as_percent_of_the_mean_size": 6.7, "mean_absolute_difference_in_changes_between_members_as_percent_of_their_mean_size": 17.4}, "rev-vdW-DF2 against r²SCAN+rVV10": {"on_each_member's_sign": {"agree": 5, "disagree": 0}, "on_each_pair's_order": {"agree": 9, "disagree": 1}, "mean_difference": -0.326, "mean_absolute_difference_as_percent_of_the_mean_size": 11.3, "mean_absolute_difference_in_changes_between_members_as_percent_of_their_mean_size": 27.5}, "ωB97M-V against r²SCAN+rVV10": {"on_each_member's_sign": {"agree": 5, "disagree": 0}, "on_each_pair's_order": {"agree": 10, "disagree": 0}, "mean_difference": 0.046, "mean_absolute_difference_as_percent_of_the_mean_size": 1.8, "mean_absolute_difference_in_changes_between_members_as_percent_of_their_mean_size": 5.1}, "RPBE against r²SCAN+rVV10": {"on_each_member's_sign": {"agree": 5, "disagree": 0}, "on_each_pair's_order": {"agree": 9, "disagree": 1}, "mean_difference": -1.42, "mean_absolute_difference_as_percent_of_the_mean_size": 31.1, "mean_absolute_difference_in_changes_between_members_as_percent_of_their_mean_size": 45.3}}}, {"quantity": "the energy of the whole removal from the bulk crystal, in eV", "methods_and_checks": ["A model of a step in thermal atomic layer etching. Materials and reagents are varied systematically, so this pair needn't be a known or workable etch. Each value is the energy of its equation's right side less the left, so a large positive one is a very unfavourable step. What isn't in square brackets is a gas. Each gas is the one written molecule, though some would condense or form dimers, as those of Al and Ga do strongly. Plane-wave PAW DFT, with no zero-point terms. Learned potentials proposed the structures, r²SCAN+rVV10 converged them, and any other method is a single point on those. RPBE has no dispersion term, so can put a state that dispersion binds, as it does a large adsorbed molecule, far too high. This sort missed our check against the temperatures at which chlorosilanes and TiCl₄ begin to etch fluoride powders, which tests only an order. Over 17 cases, the energy of an atom's whole removal from one flat face in r²SCAN+rVV10 put 28 of 38 like pairs (74%) in the measured order, where the mark was 75% and chance gives 50%. Those cases rest on seven slabs, and no other ligand or sort of surface was tested. With two or more ligands on the atom, one search alone can miss a far lower form. "], "members": [{"member": "BaF₂", "note": "[Ba's share of the crystal] + HI → BaFI + HF.", "r²SCAN+rVV10": 3.6, "HSE06-D3(BJ)": 3.48, "rev-vdW-DF2": 3.39, "RPBE": 2.44, "ωB97M-V": 3.65}, {"member": "CaF₂", "note": "[Ca's share of the crystal] + HI → CaFI + HF.", "r²SCAN+rVV10": 4.24, "HSE06-D3(BJ)": 4.08, "rev-vdW-DF2": 3.9, "RPBE": 2.9, "ωB97M-V": 4.16}, {"member": "CdF₂", "note": "[Cd's share of the crystal] + HI → CdFI + HF.", "r²SCAN+rVV10": 2.03, "HSE06-D3(BJ)": 1.54, "rev-vdW-DF2": 1.32, "RPBE": 0.31, "ωB97M-V": 1.89}, {"member": "PbF₂", "note": "[Pb's share of the crystal] + HI → PbFI + HF. Its own record lists a doubt.", "r²SCAN+rVV10": 1.92, "HSE06-D3(BJ)": 1.68, "rev-vdW-DF2": 1.68, "RPBE": 0.79, "ωB97M-V": 1.9}, {"member": "SrF₂", "note": "[Sr's share of the crystal] + HI → SrFI + HF.", "r²SCAN+rVV10": 4.16, "HSE06-D3(BJ)": 4.02, "rev-vdW-DF2": 3.88, "RPBE": 2.91, "ωB97M-V": 4.12}], "agreement": {"margin": 0.03, "all methods but RPBE": {"on_each_member's_sign": {"agree": 5, "disagree": 0}, "on_each_pair's_order": {"agree": 8, "disagree": 1, "too_close_to_tell": 1}}, "all methods": {"on_each_member's_sign": {"agree": 5, "disagree": 0}, "on_each_pair's_order": {"agree": 8, "disagree": 1, "too_close_to_tell": 1}}, "HSE06-D3(BJ) against r²SCAN+rVV10": {"on_each_member's_sign": {"agree": 5, "disagree": 0}, "on_each_pair's_order": {"agree": 9, "disagree": 1}, "mean_difference": -0.23, "mean_absolute_difference_as_percent_of_the_mean_size": 7.2, "mean_absolute_difference_in_changes_between_members_as_percent_of_their_mean_size": 12.4}, "rev-vdW-DF2 against r²SCAN+rVV10": {"on_each_member's_sign": {"agree": 5, "disagree": 0}, "on_each_pair's_order": {"agree": 8, "disagree": 1, "too_close_to_tell": 1}, "mean_difference": -0.356, "mean_absolute_difference_as_percent_of_the_mean_size": 11.2, "mean_absolute_difference_in_changes_between_members_as_percent_of_their_mean_size": 16.2}, "ωB97M-V against r²SCAN+rVV10": {"on_each_member's_sign": {"agree": 5, "disagree": 0}, "on_each_pair's_order": {"agree": 9, "disagree": 0, "too_close_to_tell": 1}, "mean_difference": -0.046, "mean_absolute_difference_as_percent_of_the_mean_size": 2.1, "mean_absolute_difference_in_changes_between_members_as_percent_of_their_mean_size": 6.5}, "RPBE against r²SCAN+rVV10": {"on_each_member's_sign": {"agree": 5, "disagree": 0}, "on_each_pair's_order": {"agree": 8, "disagree": 1, "too_close_to_tell": 1}, "mean_difference": -1.32, "mean_absolute_difference_as_percent_of_the_mean_size": 41.4, "mean_absolute_difference_in_changes_between_members_as_percent_of_their_mean_size": 20.1}}}, {"quantity": "the energy to take up the last ligand from another reagent, in eV", "methods_and_checks": ["A model of a step in thermal atomic layer etching. Materials and reagents are varied systematically, so this pair needn't be a known or workable etch. Each value is the energy of its equation's right side less the left, so a large positive one is a very unfavourable step. What isn't in square brackets is a gas. Each gas is the one written molecule, though some would condense or form dimers, as those of Al and Ga do strongly. Plane-wave PAW DFT, with no zero-point terms. Learned potentials proposed the structures, r²SCAN+rVV10 converged them, and any other method is a single point on those. RPBE has no dispersion term, so can put a state that dispersion binds, as it does a large adsorbed molecule, far too high. This sort missed our check against the temperatures at which chlorosilanes and TiCl₄ begin to etch fluoride powders, which tests only an order. Over 17 cases, the energy of an atom's whole removal from one flat face in r²SCAN+rVV10 put 28 of 38 like pairs (74%) in the measured order, where the mark was 75% and chance gives 50%. Those cases rest on seven slabs, and no other ligand or sort of surface was tested. With two or more ligands on the atom, one search alone can miss a far lower form. "], "members": [{"member": "BaF₂", "note": "[surface] + SiI₄ → [Ba with 1 I] + SiFI₃.", "r²SCAN+rVV10": -0.95, "HSE06-D3(BJ)": -1.02, "rev-vdW-DF2": -0.74, "RPBE": -0.59, "ωB97M-V": -1.0}, {"member": "CaF₂", "note": "[surface] + SiI₄ → [Ca with 1 I] + SiFI₃.", "r²SCAN+rVV10": -0.77, "HSE06-D3(BJ)": -0.84, "rev-vdW-DF2": -0.55, "RPBE": -0.36, "ωB97M-V": -0.8}, {"member": "CdF₂", "note": "[surface] + SiI₄ → [Cd with 1 I] + SiFI₃.", "r²SCAN+rVV10": -1.79, "HSE06-D3(BJ)": -1.85, "rev-vdW-DF2": -1.68, "RPBE": -1.33, "ωB97M-V": -1.77}, {"member": "PbF₂", "note": "[surface] + SiI₄ → [Pb with 1 I] + SiFI₃. With 1 I, 1 of the surface's own F has gone to a new site, and that state's energy includes this, on which the methods can differ much. With a first anionic ligand this site rebuilds locally, which in three cases gained only 0.1 to 0.2 eV in r²SCAN+rVV10. The other methods probably differ mostly over that, and not over the exchange. The vacancy rebuilds likewise. The whole face can rebuild to a lower form. Its own record lists a doubt.", "r²SCAN+rVV10": -1.32, "HSE06-D3(BJ)": -1.07, "rev-vdW-DF2": -0.67, "RPBE": 0.04, "ωB97M-V": -1.29}, {"member": "SrF₂", "note": "[surface] + SiI₄ → [Sr with 1 I] + SiFI₃.", "r²SCAN+rVV10": -0.83, "HSE06-D3(BJ)": -0.89, "rev-vdW-DF2": -0.61, "RPBE": -0.45, "ωB97M-V": -0.87}], "agreement": {"margin": 0.03, "all methods but RPBE": {"on_each_member's_sign": {"agree": 5, "disagree": 0}, "on_each_pair's_order": {"agree": 9, "disagree": 1}}, "all methods": {"on_each_member's_sign": {"agree": 4, "disagree": 1}, "on_each_pair's_order": {"agree": 7, "disagree": 3}}, "HSE06-D3(BJ) against r²SCAN+rVV10": {"on_each_member's_sign": {"agree": 5, "disagree": 0}, "on_each_pair's_order": {"agree": 10, "disagree": 0}, "mean_difference": -0.002, "mean_absolute_difference_as_percent_of_the_mean_size": 9.0, "mean_absolute_difference_in_changes_between_members_as_percent_of_their_mean_size": 25.7}, "rev-vdW-DF2 against r²SCAN+rVV10": {"on_each_member's_sign": {"agree": 5, "disagree": 0}, "on_each_pair's_order": {"agree": 9, "disagree": 1}, "mean_difference": 0.282, "mean_absolute_difference_as_percent_of_the_mean_size": 24.9, "mean_absolute_difference_in_changes_between_members_as_percent_of_their_mean_size": 43.1}, "ωB97M-V against r²SCAN+rVV10": {"on_each_member's_sign": {"agree": 5, "disagree": 0}, "on_each_pair's_order": {"agree": 10, "disagree": 0}, "mean_difference": -0.014, "mean_absolute_difference_as_percent_of_the_mean_size": 3.0, "mean_absolute_difference_in_changes_between_members_as_percent_of_their_mean_size": 8.7}, "RPBE against r²SCAN+rVV10": {"on_each_member's_sign": {"agree": 4, "disagree": 1}, "on_each_pair's_order": {"agree": 7, "disagree": 3}, "mean_difference": 0.594, "mean_absolute_difference_as_percent_of_the_mean_size": 52.5, "mean_absolute_difference_in_changes_between_members_as_percent_of_their_mean_size": 82.2}}}, {"quantity": "the energy of the whole removal from this site by that reagent, in eV", "methods_and_checks": ["A model of a step in thermal atomic layer etching. Materials and reagents are varied systematically, so this pair needn't be a known or workable etch. Each value is the energy of its equation's right side less the left, so a large positive one is a very unfavourable step. What isn't in square brackets is a gas. Each gas is the one written molecule, though some would condense or form dimers, as those of Al and Ga do strongly. Plane-wave PAW DFT, with no zero-point terms. Learned potentials proposed the structures, r²SCAN+rVV10 converged them, and any other method is a single point on those. RPBE has no dispersion term, so can put a state that dispersion binds, as it does a large adsorbed molecule, far too high. This sort missed our check against the temperatures at which chlorosilanes and TiCl₄ begin to etch fluoride powders, which tests only an order. Over 17 cases, the energy of an atom's whole removal from one flat face in r²SCAN+rVV10 put 28 of 38 like pairs (74%) in the measured order, where the mark was 75% and chance gives 50%. Those cases rest on seven slabs, and no other ligand or sort of surface was tested. With two or more ligands on the atom, one search alone can miss a far lower form. "], "members": [{"member": "BaF₂", "note": "[surface] + SiI₄ → [vacancy] + BaFI + SiFI₃.", "r²SCAN+rVV10": 4.97, "HSE06-D3(BJ)": 4.96, "rev-vdW-DF2": 4.7, "RPBE": 3.47, "ωB97M-V": 5.12}, {"member": "CaF₂", "note": "[surface] + SiI₄ → [vacancy] + CaFI + SiFI₃.", "r²SCAN+rVV10": 5.6, "HSE06-D3(BJ)": 5.6, "rev-vdW-DF2": 5.2, "RPBE": 3.97, "ωB97M-V": 5.65}, {"member": "CdF₂", "note": "[surface] + SiI₄ → [vacancy] + CdFI + SiFI₃.", "r²SCAN+rVV10": 2.93, "HSE06-D3(BJ)": 2.44, "rev-vdW-DF2": 2.08, "RPBE": 0.74, "ωB97M-V": 2.83}, {"member": "PbF₂", "note": "[surface] + SiI₄ → [vacancy] + PbFI + SiFI₃. With a first anionic ligand this site rebuilds locally, which in three cases gained only 0.1 to 0.2 eV in r²SCAN+rVV10. The other methods probably differ mostly over that, and not over the exchange. The vacancy rebuilds likewise. The whole face can rebuild to a lower form. Its own record lists a doubt.", "r²SCAN+rVV10": 1.62, "HSE06-D3(BJ)": 2.05, "rev-vdW-DF2": 2.2, "RPBE": 1.84, "ωB97M-V": 1.69}, {"member": "SrF₂", "note": "[surface] + SiI₄ → [vacancy] + SrFI + SiFI₃.", "r²SCAN+rVV10": 5.75, "HSE06-D3(BJ)": 5.71, "rev-vdW-DF2": 5.4, "RPBE": 4.19, "ωB97M-V": 5.79}], "agreement": {"margin": 0.03, "all methods but RPBE": {"on_each_member's_sign": {"agree": 5, "disagree": 0}, "on_each_pair's_order": {"agree": 9, "disagree": 1}}, "all methods": {"on_each_member's_sign": {"agree": 5, "disagree": 0}, "on_each_pair's_order": {"agree": 9, "disagree": 1}}, "HSE06-D3(BJ) against r²SCAN+rVV10": {"on_each_member's_sign": {"agree": 5, "disagree": 0}, "on_each_pair's_order": {"agree": 10, "disagree": 0}, "mean_difference": -0.022, "mean_absolute_difference_as_percent_of_the_mean_size": 4.6, "mean_absolute_difference_in_changes_between_members_as_percent_of_their_mean_size": 17.2}, "rev-vdW-DF2 against r²SCAN+rVV10": {"on_each_member's_sign": {"agree": 5, "disagree": 0}, "on_each_pair's_order": {"agree": 9, "disagree": 1}, "mean_difference": -0.258, "mean_absolute_difference_as_percent_of_the_mean_size": 11.7, "mean_absolute_difference_in_changes_between_members_as_percent_of_their_mean_size": 27.4}, "ωB97M-V against r²SCAN+rVV10": {"on_each_member's_sign": {"agree": 5, "disagree": 0}, "on_each_pair's_order": {"agree": 10, "disagree": 0}, "mean_difference": 0.042, "mean_absolute_difference_as_percent_of_the_mean_size": 2.0, "mean_absolute_difference_in_changes_between_members_as_percent_of_their_mean_size": 4.8}, "RPBE against r²SCAN+rVV10": {"on_each_member's_sign": {"agree": 5, "disagree": 0}, "on_each_pair's_order": {"agree": 9, "disagree": 1}, "mean_difference": -1.33, "mean_absolute_difference_as_percent_of_the_mean_size": 34.0, "mean_absolute_difference_in_changes_between_members_as_percent_of_their_mean_size": 45.3}}}]}